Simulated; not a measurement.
{"formula": "RaAu2O4", "space_group": "I4_1/a", "property": "Mössbauer parameters", "of": {"nucleus": "197Au"}, "method": {"name": "r²SCAN", "program": "dft", "known_error": "Those of linear gold(I) were 11 to 38% too small, and those of square-planar gold(III) up to 1.9 mm/s off, most of all where the measured one is near zero."}, "notes": ["Spin–orbit coupling is left out, which can move the gradients at and beside Au. In our tests it moved some heavy elements' by next to nothing, and Bi's in Bi₂Se₃ by over half.", "The remaining notes are on the crystal's structure and ground state.", "Nearly all the compounds of Ra from which the hull is built are copies of like elements' compounds, so a missing competing phase is likelier than usual.", "In our tests on compounds of Rh, Ir, Pd, Pt or Au with oxygen or a halogen, the gap in r²SCAN was typically 30 to 50% narrower than HSE06's, which may itself be too wide."], "structure": {"origin_choice": 2, "cell": {"a": 6.613, "c": 10.279}, "sites": [["Ra", "4a", 0, 0.25, 0.125], ["Au", "8d", 0, 0, 0.5], ["O", "16f", 0.1495, 0.008, 0.3304]], "relaxed_in": "r²SCAN", "starting_structure": "a guess, made by putting other elements into another crystal's structure, with its cell estimated from like compounds, by learned potentials and a fit to DFT's volumes"}, "values": {"sites": {"Au": {"isomer_shift_mm_per_s": null, "quadrupole_splitting_mm_per_s": 1.45, "Vzz_1e21_V_per_m2": 13.5, "asymmetry": 0.32, "Vzz_axis": "at right angles to c"}}}, "ground_state": {"method": "r²SCAN", "program": "dft", "energy_above_hull_meV_per_atom": 0, "magnetic_order": "none"}, "notes_on_the_results": {"notes": ["The parameters are for atoms at rest. Velocities are for the γ ray of 77.3 keV. The splitting has the sign of eQVzz, for the ground level's tabulated quadrupole moment Q of +547 mb (Stone, IAEA, INDC(NDS)-0833, 2021).", "At Au the isomer shift comes out as +1.38 mm/s.", "By Löwdin's projections in the DFT code, Au's d orbitals hold 9.00 electrons, and dxy + dx²−y² − (dxz + dyz)/2 − dz² is −0.61, with z along the axis of Vzz. These counts move charge from anions to cations, so they compare only between sites with like neighbours, and to about 0.03 electron. A positive imbalance makes Vzz more positive, but uneven p orbitals, which aren't counted, often outweigh it.", "The isomer shift is against a source in Pt, from the density at the nucleus by a straight line that is fitted to the measured shifts of 12 sites. It misses those by nearly a fifth of their range, so the shift isn't given as a value."]}, "run_times": {"this_property": ["r²SCAN single point with electric field gradients (14 atoms, 200 k-points): 34 s on 4 vCPUs (Intel Xeon).", "r²SCAN single point (14 atoms, 200 k-points): 52 s on 4 vCPUs (Intel Xeon).", "Together these used 5.7 vCPU-minutes."]}}